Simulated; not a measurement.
{"formula": "CsLiSO4", "space_group": "Pnma", "property": "the elastic constants, and the bulk, shear and Young's moduli", "method": {"name": "small strains, starting from the crystal as relaxed in PBEsol", "program": "our DFT code", "run_in": "PBEsol", "as_run": ["Our DFT code strained the relaxed crystal, in PBEsol."], "in_general": "The cell is strained slightly along each independent direction, its atoms are relaxed, and the elastic constants are read from the stresses, in the ground state's own method and magnetic order. The moduli are Hill's means for a dense polycrystal at 0 K. They say how a perfect crystal gives at first, and nothing of when it yields or breaks. Our DFT code, VASP or ABINIT gives the forces and stresses, and our own scripts fit the constants to them. Outside our DFT code they also relax the atoms, and they correct VASP's stress for its cutoff."}, "notes": ["Our DFT code strained the relaxed crystal, in PBEsol."], "caution": "Some of these results are doubtful; see the notes after them.", "values": {"bulk_modulus_in_GPa": null, "shear_modulus_in_GPa": null, "Young's_modulus_in_GPa": null}, "structure": {"cell": {"a": 8.667, "b": 5.447, "c": 9.566}, "sites": [["Cs", "4c", 0.007, 0.25, 0.2144], ["Li", "4c", 0.3243, 0.25, 0.9142], ["S", "4c", 0.2139, 0.25, 0.5764], ["O", "4c", 0.0433, 0.25, 0.5812], ["O", "4c", 0.2776, 0.25, 0.7204], ["O", "8d", 0.2294, 0.5277, 0.0012]], "relaxed_in": "PBEsol", "starting_structure": "a measured one from the Crystallography Open Database"}, "notes_on_the_results": {"notes": ["Stiffness: a strain of about 1% moves atoms by up to 0.40 Å, and that cell ends about 3 meV per atom below the relaxed crystal. So the crystal is unstable, or only a small barrier keeps it from a lower structure, and there are no reliable elastic constants. Atoms of the site O2 move furthest, one of them roughly along b, under the strain ε₁ = +1%, ε₄ = +1.5% (x along a and y in the plane of a and b).", "A linear fit to the stresses all the same gives, in GPa, C₁₁ = 31.4, C₁₂ = 16.2, C₁₃ = 18.0, C₂₂ = 61.1, C₂₃ = 30.9, C₃₃ = 62.4, C₄₄ = 9.0, C₅₅ = 10.0, C₆₆ = 9.5 (atoms relaxed under strains of about 1%, x along a and y in the plane of a and b). Hill's mean of those gives a bulk modulus of 29.2 GPa and a shear modulus of 11.2 GPa. These numbers may be far off, and don't count as results.", "That fit includes the lower structure's stress, so its numbers aren't this crystal's."]}, "run_times": {"this_calculation": ["Our DFT code, PBEsol relaxation in a fixed cell for the elastic constants, 6 runs (28 atoms, 54 k-points): from 54 s (8 steps) to 4.1 min (16 steps) on 16 vCPUs, summing to 11 min."]}}